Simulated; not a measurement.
{"formula": "Nb14WGa", "space_group": "P4/mmm", "property": "orbital make-up of the electronic states", "method": {"name": "r²SCAN, with Löwdin's projections of the states", "program": "our DFT code", "known_error": "In our tests on 61 crystals, our DFT code and VASP agreed within 0.05 eV on a centre and 1 point on a share nine times in ten, but another choice of orbitals often changes a share by 10 to 60% of itself, and typically moves a centre by 0.1 eV, or by 0.3 for an early metal's d and 0.7 for a metal's p."}, "notes": ["Our DFT code projects the states on free atoms' orbitals, made orthogonal by Löwdin's method, and our own script averages over energy, so counts and shares are approximate.", "A shell's centre is the mean energy of the middle 80% of its filled states, over all its element's atoms, and its marks are the means around their 10% and 90% points. Its count includes its share of the bonds, so a formally empty shell has one too.", "Energies are from the Fermi level, and states are counted down to −17 eV. A shell may have gaps between its marks, so its centre is a mean and needn't be a level. Weight in a distant band can pull a mark far out, and the centre too.", "Densities of states are of both spins, and are converged to about 5%, except beside narrow peaks and in dips. Those at the Fermi level are averaged over about 0.1 eV, so beside a steep edge they take in its tail.", "The rest of the states lies in shells that aren't named, such as most elements' outer s, or in no orbital, as between the atoms. Most metals' empty p shells aren't projected on, so their neighbours' counts and shares take in part of that weight.", "These states are calculated without spin–orbit coupling, which would split W 5d."], "structure": {"cell": {"a": 6.561, "c": 6.584}, "sites": [["Nb", "1a", 0, 0, 0], ["Nb", "1c", 0.5, 0.5, 0], ["Nb", "2e", 0, 0.5, 0.5], ["Nb", "2f", 0, 0.5, 0], ["Nb", "8r", 0.2464, 0.2464, 0.2518], ["W", "1b", 0, 0, 0.5], ["Ga", "1d", 0.5, 0.5, 0.5]], "relaxed_in": "r²SCAN", "starting_structure": "a calculated one from the Alexandria database"}, "values": {"filled_shells": {"Nb 4d": {"electrons_per_atom": 4.2, "centre_eV": -1.78, "lower_mark_eV": -3.5, "upper_mark_eV": -0.4}, "W 5d": {"electrons_per_atom": 4.9, "centre_eV": -2.05, "lower_mark_eV": -3.5, "upper_mark_eV": -0.6}, "Ga 4s": {"electrons_per_atom": 1.1, "centre_eV": -7.11, "lower_mark_eV": -7.6, "upper_mark_eV": -3.8}, "Ga 4p": {"electrons_per_atom": 2.3, "centre_eV": -2.7, "lower_mark_eV": -4.3, "upper_mark_eV": -0.8}}, "states_at_the_fermi_level_per_eV_per_atom": 1.14, "mean_states_per_eV_per_atom_in_ranges_from_the_fermi_level": {"−1.5 to 0 eV": 1.28, "−0.3 to 0 eV": 1.25, "0 to 0.3 eV": 0.93, "0 to 1.5 eV": 0.66}, "shares_at_the_fermi_level_percent": {"Nb 4d": 81, "W 5d": 4, "Ga 4p": 2, "Ga 4s": 1, "the rest": 13}, "states_at_the_fermi_level_per_eV_per_atom_of_its_element": {"Nb 4d": 1.06, "W 5d": 0.69, "Ga 4s": 0.11, "Ga 4p": 0.33}}, "ground_state": {"method": "r²SCAN", "program": "our DFT code", "energy_above_hull_meV_per_atom": 36, "magnetic_order": "none"}, "notes_on_the_results": {"notes": ["Within 1.5 eV of the Fermi level the density of states, per eV and atom and averaged over about 0.1 eV, is highest (1.56) at −1.40 eV. It stays above half of that from −2.28 to +0.28 eV, which reaches beyond those 1.5 eV. Within 1.5 eV of the Fermi level it is lowest (0.42) at +1.20 eV."]}, "run_times": {"this_property": ["Our DFT code, r²SCAN single point with density of states (16 atoms, 6×6×6 k-mesh, 10×10×10 k-mesh for the density of states): 27 s on 16 vCPUs (AMD EPYC)."]}}